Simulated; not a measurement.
{"formula": "Al2Se3", "space_group": "Cc", "property": "point defect", "of": {"defect": "interstitial Al"}, "method": {"name": "r²SCAN supercell at one k-point, searched from several starting structures in PBEsol, corrected for its size, and set against HSE06's band edges", "program": "VASP 6.6.1, with our DFT code for the band edges and the permittivity, and pydefect 0.10.1 for the correction"}, "notes": ["Charges from +3 to −3 were calculated, in a supercell of 50 atoms whose images lie 10.2 Å apart. There, at one mean-value k-point, away from Γ, VASP relaxed 20 defect structures with PBEsol, and then, with r²SCAN, the best at each charge that the defect held. A relaxation stops, often at its first step in the second functional, once it is predicted to gain under 4 meV more in the first or 8 meV in the second, and that gain is counted. One that runs out of steps may have up to 50 meV left. The size correction (after Kumagai and Oba) uses a static permittivity of 7.2 to 10.3 by axis.", "The remaining notes are on the crystal's structure and ground state.", "The gap in r²SCAN is typically 20 to 30% too narrow, by our tests."], "caution": "Some of these results are doubtful; see the notes after them.", "values": {"host_band_gap_eV": 2.89, "stable_charges": [3, 1, -1, -3], "further_charges_may_be_stable": true, "transition_levels": [{"charges": "+3/+1", "above_valence_band_eV": 1.28, "below_conduction_band_eV": 1.61}, {"charges": "+1/-1", "above_valence_band_eV": 2.35, "below_conduction_band_eV": 0.54}, {"charges": "-1/-3", "above_valence_band_eV": 2.8, "below_conduction_band_eV": 0.09}], "formation_energy_with_fermi_level_at_valence_band_top_eV": {"+3": -2.02, "+2": -0.32, "+1": 0.53, "0": 2.92, "-1": 5.25, "-2": 8.41, "-3": 10.85}, "formation_energy_with_fermi_level_in_mid_gap_eV": 1.98, "growth_for_these_energies": {"favours_the_defect": "most", "chemical_potentials_from_elements_at_0_K_eV": {"Al": -0.19}, "in_equilibrium_with": ["solid Al₇Se₁₀ (structure by analogy)"]}, "opposite_growth": {"chemical_potentials_from_elements_at_0_K_eV": {"Al": -2.51}, "in_equilibrium_with": ["elemental Se"], "adds_to_formation_energy_eV": 2.32}, "capture_of_a_carrier": {"charge_before": 2, "captures": "hole", "zero_phonon_line_eV": 1.7, "relaxation_energy_eV": 0.82, "mean_phonon_energy_meV": 26, "huang_rhys_factor": 31.3, "classical_barrier_to_nonradiative_capture_eV": 0.24, "emission_peak_if_radiative_eV": 0.88, "emission_width_at_300_K_eV": 0.5}}, "structure": {"cell": {"a": 11.824, "b": 6.78, "c": 7.392, "beta": 121.09}, "sites": [["Al", "4a", 0, 0.0657, 0], ["Al", "4a", 0.1589, 0.4035, 0.4879], ["Se", "4a", 0.0292, 0.4139, 0.1035], ["Se", "4a", 0.2021, 0.0889, 0.6288], ["Se", "4a", 0.3628, 0.4112, 0.1152]], "relaxed_in": "r²SCAN", "starting_structure": "a measured one from the Crystallography Open Database"}, "ground_state": {"method": "r²SCAN", "program": "our DFT code", "energy_above_hull_meV_per_atom": 0, "magnetic_order": "none"}, "notes_on_the_results": {"notes": ["Aligned by the mean electrostatic potential, HSE06's valence-band top lies 0.35 eV below r²SCAN's, and its conduction-band bottom 0.03 eV above r²SCAN's, whose gap is 2.51 eV with the supercell's settings. Unless it is said below, a deep level stays put while those edges move, so its depth changes by that edge's shift.", "The level (+3/+1) takes more than one electron at once (negative U), and there the charge +2 lies 0.43 eV higher. The level (+1/−1) takes more than one electron at once, but there the charge 0 lies 0.03 eV higher, so near that a negative U isn't shown. The level (−1/−3) takes more than one electron at once (negative U), and there the charge −2 lies 0.36 eV higher.", "At a charge of +3, it has 4 Se at 2.39 to 2.50 Å, and one Al atom has moved 1.1 Å away from it. At a charge of +1, it has 3 Se at 2.42 to 2.46 Å and 1 Al at 2.53 Å, and one Al atom has moved 0.7 Å off its site. At a charge of −1, it has 3 Se at 2.40 to 2.92 Å and 3 Al at 2.55 to 2.63 Å. At a charge of −3, it has 1 Se at 2.35 Å and 3 Al at 2.40 to 2.59 Å, and one Al atom has moved 1.7 Å towards it.", "From its element at 0 K, whatever else that would form, it costs 0.19 eV less.", "At a charge of +2 the defect can capture a hole from the valence-band top, which frees 1.70 eV. The atoms then move, by 5.1 amu^½ Å in mass-weighted distance, and give 0.82 eV to phonons, so the emission peaks at 0.88 eV. Of that relaxation, 0.13 eV is the correction for the cell's size, mostly for the ions' polarisation beyond it. The motion and its forces are only those within the cell. By the forces that set off that motion, the phonons' mean energy is 26 meV, and so the Huang–Rhys factor is 31. That makes the band 0.35 eV wide at half its height in the cold, and 0.50 eV at 300 K. The two states' parabolas cross 0.24 eV up, which is the classical barrier to capture without light. Any error in HSE06's gap passes into these energies. This capture is at the level (+3/+2), 1.70 eV above the valence-band top and 1.19 eV below the conduction-band bottom. That isn't among the levels above, since the state at a charge of +2 misses being stable by 0.43 eV where it comes nearest. In that state, with one unpaired electron and 39% of the atoms' spin on one Al, it has 4 Se at 2.49 to 2.66 Å, and one Al atom has moved 1.1 Å away from it. Stiff modes rule the phonons' mean energy, so the Huang–Rhys factor is a lower bound. In our tests in GaN, this method's emission peaks were 0.15 to 0.9 eV too low.", "That near the conduction-band bottom, and at so high a charge, (−1/−3) may not lie in the gap at all, given the error of the correction for the cell's size.", "With the Fermi level less than 0.67 eV above the valence-band top its energy is below zero, so it would form until it had pushed the Fermi level back.", "The size correction reaches 2.2 eV, so the energy at a charge of +3 is less sure. Each charge's spin was chosen at a k-point that splits degenerate levels, and in PBEsol unless another came close there, so a higher one may be the true one. Only its likeliest places were calculated, so a lower one may have been missed. Only the nearest neighbours are listed, so longer bonds may be left out. HSE06 often makes so wide a gap too narrow, by a few tenths of an eV or, in the widest, by over 2 eV, so levels may lie further from one edge or both than is given, and one just inside the true gap may be missed. The edges' error also passes into the formation energies of charged states, and of those with a shallow or localised carrier."], "on_the_method": {"known_error": "This sort of defect wasn't checked systematically, but donors' levels deeper than 0.1 eV were 0.4 eV from measured ones on average, and anion vacancies' 0.6 eV; formation energies were 0.5 eV off for Schottky and Frenkel pairs, nearly all in halides, and a like calculation of neutral oxygen vacancies was 0.8 eV off."}}, "run_times": {"this_property": ["Our DFT code, r²SCAN single point (10 atoms, 36 k-points): 8 s on 4 vCPUs (AMD EPYC).", "Our DFT code, HSE06 single point with band energies (10 atoms, 36 k-points, bands at 5 k-points): 94 s on 16 vCPUs (AMD EPYC).", "Our DFT code, r²SCAN single point with band energies (10 atoms, 75 k-points, bands at 4 k-points): 13 s on 4 vCPUs (AMD EPYC).", "Our DFT code, r²SCAN DFPT Γ-point phonons, permittivity and Born charges with their ground state (10 atoms, 60 k-points, further k-points of its own for the field's response): 46 s on 16 vCPUs (AMD EPYC).", "pydefect, finite-size charge corrections, 26 runs: 2 to 3 s each on 4 vCPUs (AMD EPYC), summing to 59 s.", "Its runs, timed or not, include those on the perfect crystal, and any on an element, but not those behind its hull of competing phases."]}}